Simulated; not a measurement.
{"subject": "Segregation of Si in place of Co to the coincidence interface of B20 CoSi(001) with N-terminated TiN(111)", "series": ["Guests in place of Co at the coincidence interface of B20 CoSi(001) with N-terminated TiN(111), in which the guest changes", "Si in place of Co at the interfaces of CoSi (B20), in which the other material or the faces that meet changes"], "method": "Plane-wave PAW r²SCAN, at a cutoff of 510 eV, with no spin–orbit coupling, zero-point energy or entropy. The periodic cell has 249 sites and one guest for every 1.15 nm² of the interface, 8.8 Å from its images. Its size is fixed, and its second interface, whose atoms are held, is 13.5 Å away across the CoSi. The learned potential PET-MAD proposed forms at the interface from 79 starts. r²SCAN relaxed 7 of those forms, mostly the likeliest to be lowest. The perfect crystal, in a cell of 128 sites, was searched likewise. A guest beside a vacancy wasn't tried, and a large one may lie lower there. Nor was it tried on the sites of the TiN or inside that, where it may lie lower. Relaxations ran to 0.015 eV/Å, looser than the program's default, on 3 k-points with a Gaussian smearing of 0.25 eV. Each energy is a single point on 24 k-points, at a smearing of 0.15 eV, with a search for lower electronic states, extrapolated to no smearing. In those the program solves a few k-points and interpolates to the rest, which isn't its default, and the search's trials take a coarser mesh. The other cells' meshes are about as dense. The other methods are such single points on r²SCAN's lowest structures, scaled to their own volume of CoSi: PBEsol (480 eV, lengths × 1.0007) and RPBE (480 eV, lengths × 1.0174). Neighbours are an element's atoms up to 1.25 times as far as its nearest. A segregation energy is a form's energy less that of the guest's lowest form in the perfect crystal, so a negative one means that the interface binds it. The perfect crystal's lowest form was also relaxed in r²SCAN in a cell of 432 sites. That changes its lowest energy by -0.35 eV in r²SCAN, and the segregation energies count from there. PBEsol and RPBE take r²SCAN's change. Whether the guest would dissolve or precipitate isn't tested.", "known_errors": "In our tests on 6 cases at interfaces, twice the area moved the lowest segregation energy by 0.04 eV on average (8% of the mean size, and at most 0.11 eV), and the change in the work of separation by 0.07 eV on average (8% of the mean size, and at most 0.18 eV). Harder searches on other potentials found a form over 0.05 eV lower, in the bulk or at the interface, in none of 20 random cases, and on the faces in 4 of 20. None of those tests had a compound wire or SiO2. ", "lab_check": "Too few measurements could be compared to pass or fail our segregation energies at interfaces. Against the only one, a loosely measured enthalpy at Al's interface with Al₂O₃, r²SCAN bound the guest too weakly, by 57% of the measured size.", "clean_interface": {"method": "r²SCAN", "surface_cells_of_wire_and_partner": [6, 15], "angle_between_their_shortest_lattice_vectors_deg": 0.0, "wire_strain_percent": 0, "partner_principal_strains_percent": [1.5, -2.4], "wire_thickness_A": 13.5, "partner_thickness_A": 8.8, "wire_atoms_in_a_full_layer": 24, "wire_atoms_added_at_the_interface": 0, "wires_outer_layers": [{"atoms": 24, "spacing_from_the_partners_first_layer_A": 2.03}], "pairs_across_the_interface": {"Co-N": {"shortest_A": 1.83, "within_2.36_A": {"pairs_per_nm2": 7.8, "mean_A": 1.98}}, "Co-Ti": {"shortest_A": 2.67, "within_3.43_A": {"pairs_per_nm2": 9.5, "mean_A": 3.05}}, "Si-N": {"shortest_A": 1.73, "within_2.18_A": {"pairs_per_nm2": 6.9, "mean_A": 1.8}}, "Si-Ti": {"shortest_A": 2.82, "within_3.25_A": {"pairs_per_nm2": 9.5, "mean_A": 3.06}}}, "work_of_separation_J_m2": 1.67, "work_of_adhesion_against_a_perfect_face_J_m2": 1.67, "work_of_parting_one_layer_within_the_wire_J_m2": 3.31, "doubts": ["Some of these results are doubtful; see the notes after them."], "found_by": "learned potentials' searches over translations and the number of the wire's formula units, with the lowest forms relaxed in r²SCAN. The orientation and termination were chosen, and the interface was kept sharp.", "notes_on_the_results": {"doubts": ["It has an electronic state 0.53 eV a cell below the one in which it was relaxed."]}}, "doubts": ["Some of these results are doubtful; see the notes after them."], "in_the_perfect_crystal": [{"form": "in place of Co", "r²SCAN": {"site_without_the_guest": {"neighbours": "7 Si at a mean 2.35 Å and 6 Co at a mean 2.70 Å", "Voronoi_volume_A3": 10.5}, "guest_to_neighbours_A": {"Si": [2.43, 2.48, 2.48, 2.48, 2.55, 2.55, 2.55], "Co": [2.52, 2.52, 2.52, 2.6, 2.6, 2.6]}, "guest_Voronoi_volume_A3": 11.2, "largest_move_of_the_host_A": 0.18, "guest_Bader_charge_e": 0.26, "guest_Hirshfeld_moment_muB": 0.0}, "PBEsol": {"guest_Hirshfeld_moment_muB": 0.0}, "RPBE": {"guest_Hirshfeld_moment_muB": 0.0}}], "at_the_interface": [{"form": "in place of Co, 0.9 Å from the plane", "such_places_per_nm2": 0.87, "r²SCAN": {"site_without_the_guest": {"neighbours": "1 N at a mean 1.83 Å and 5 Si at a mean 2.37 Å", "Voronoi_volume_A3": 10.8}, "guest_to_neighbours_A": {"N": [1.75], "Si": [2.36, 2.44, 2.53, 2.63, 2.87]}, "guest_Voronoi_volume_A3": 11.2, "largest_move_of_the_host_A": 0.21, "guest_Bader_charge_e": 0.89, "guest_Hirshfeld_moment_muB": 0.01, "segregation_energy_eV": -2.7}, "PBEsol": {"guest_Hirshfeld_moment_muB": 0.0}, "RPBE": {"guest_Hirshfeld_moment_muB": 0.0}}, {"form": "in place of Co, 0.9 Å from the plane", "such_places_per_nm2": 0.87, "r²SCAN": {"site_without_the_guest": {"neighbours": "1 N at a mean 1.86 Å, 5 Si at a mean 2.34 Å and 3 Co at a mean 2.65 Å", "Voronoi_volume_A3": 10.5}, "guest_to_neighbours_A": {"N": [1.75], "Co": [2.36, 2.41, 2.53], "Si": [2.36, 2.48, 2.56, 2.75, 2.8]}, "guest_Voronoi_volume_A3": 11.1, "largest_move_of_the_host_A": 0.33, "guest_Bader_charge_e": 0.94, "guest_Hirshfeld_moment_muB": 0.0, "segregation_energy_eV": -2.59}}, {"form": "in place of Co, 1.1 Å from the plane (the roomiest site)", "such_places_per_nm2": 0.87, "r²SCAN": {"site_without_the_guest": {"neighbours": "1 N at a mean 2.00 Å, 6 Si at a mean 2.51 Å and 5 Co at a mean 2.90 Å", "Voronoi_volume_A3": 11.8}, "guest_off_that_site_A": 0.45, "guest_to_neighbours_A": {"N": [1.74]}, "guest_Voronoi_volume_A3": 12.7, "largest_move_of_the_host_A": 0.31, "guest_Bader_charge_e": 0.88, "guest_Hirshfeld_moment_muB": 0.01, "segregation_energy_eV": -2.48}}, {"form": "in place of Co, 0.8 Å from the plane", "such_places_per_nm2": 0.87, "r²SCAN": {"site_without_the_guest": {"neighbours": "1 N at a mean 1.87 Å and 5 Si at a mean 2.41 Å", "Voronoi_volume_A3": 10.9}, "guest_to_neighbours_A": {"N": [1.75], "Si": [2.27, 2.53, 2.58, 2.59]}, "guest_Voronoi_volume_A3": 11.3, "largest_move_of_the_host_A": 0.29, "guest_Bader_charge_e": 1.02, "guest_Hirshfeld_moment_muB": 0.0, "segregation_energy_eV": -2.45}}, {"form": "in place of Co, 0.8 Å from the plane", "such_places_per_nm2": 0.87, "r²SCAN": {"site_without_the_guest": {"neighbours": "6 Si at a mean 2.42 Å, 1 N at a mean 2.50 Å and 5 Co at a mean 2.71 Å", "Voronoi_volume_A3": 11.6}, "guest_off_that_site_A": 0.91, "guest_to_neighbours_A": {"N": [1.75], "Co": [2.28, 2.29]}, "guest_Voronoi_volume_A3": 11.9, "largest_move_of_the_host_A": 0.43, "guest_Bader_charge_e": 1.0, "guest_Hirshfeld_moment_muB": 0.01, "segregation_energy_eV": -2.34}}, {"form": "off its site, on the plane, with one Co site left empty 2.0 Å away", "such_places_per_nm2": 0.87, "r²SCAN": {"site_without_the_guest": {"neighbours": "1 N at a mean 1.94 Å, 5 Si at a mean 2.33 Å and 3 Co at a mean 2.67 Å", "Voronoi_volume_A3": 10.5}, "guest_off_that_site_A": 1.99, "guest_to_neighbours_A": {"N": [1.73, 1.78, 1.81], "Co": [2.17]}, "guest_Voronoi_volume_A3": 9.4, "largest_move_of_the_host_A": 0.5, "guest_Bader_charge_e": 2.4, "guest_Hirshfeld_moment_muB": 0.0, "segregation_energy_eV": -1.99}}, {"form": "off its site, on the plane, with one Co site (the tightest) left empty 2.7 Å away", "such_places_per_nm2": 0.87, "r²SCAN": {"site_without_the_guest": {"neighbours": "2 N at a mean 2.07 Å, 5 Si at a mean 2.41 Å, 3 Co at a mean 2.71 Å and 1 Ti at a mean 2.67 Å", "Voronoi_volume_A3": 10.5}, "guest_off_that_site_A": 2.71, "guest_to_neighbours_A": {"N": [1.73, 1.78, 1.87], "Co": [2.07, 2.43], "Ti": [2.32], "Si": [2.35, 2.64]}, "guest_Voronoi_volume_A3": 8.5, "largest_move_of_the_host_A": 0.5, "guest_Bader_charge_e": 2.52, "guest_Hirshfeld_moment_muB": 0.01, "segregation_energy_eV": -1.8}}], "lowest_form": {"segregation_energy_eV": {"r²SCAN": -2.7, "PBEsol": -2.63, "RPBE": -2.57}, "agreement": "The methods agree on the sign. In r²SCAN, PBEsol and RPBE the interface binds the guest. They span 0.13 eV, or 5% of the largest."}, "cohesion": {"method": "The cell is parted between its two materials by 13 Å of vacuum, with a dipole correction, and relaxed. The change in the work of separation is the guest's energy on the faces less that in its lowest form at the interface (Rice and Wang's measure), so a positive one strengthens it and a negative one embrittles it. This is ideal brittle parting, with no plasticity, and it matters only as far as the guest gathers there. r²SCAN relaxed 2 of the potential's forms on the faces. The two materials stay joined at the cell's second interface.", "lab_check": "This sort missed its lab check, of the sign of a guest's effect on adhesion. With the guest in the lowest form that counted on either face, r²SCAN (in some cases r²SCAN+rVV10) had the right sign in 12 of 13 cases where it lowers a measured adhesion, and in 6 of 11 where it raises one (3 of 11 before we found values on oxides' faces unsound, and stopped counting them). With the guest kept on the wire's face those were 9 of 13 and 9 of 11. Most of the measurements are loose, and a bare face can be far more reactive than a real one.", "doubts": ["Some of these results are doubtful; see the notes after them."], "with_the_guest_on_the_face_of_the_wire": {"form": "in place of Co, in the outermost plane of the face of CoSi", "r²SCAN": {"site_without_the_guest": {"neighbours": "5 Si at a mean 2.30 Å and 3 Co at a mean 2.67 Å"}, "guest_to_neighbours_A": {"Si": [2.36, 2.44, 2.47, 2.59, 2.7], "Co": [2.49, 2.54, 2.73]}, "largest_move_of_the_host_A": 0.23, "guest_Bader_charge_e": -0.12, "guest_Hirshfeld_moment_muB": 0.01, "change_in_work_function_eV": -0.07, "segregation_energy_eV": -2.13}, "PBEsol": {"guest_Hirshfeld_moment_muB": 0.0}, "RPBE": {"guest_Hirshfeld_moment_muB": 0.0}, "change_in_work_of_separation_eV_per_guest": {"r²SCAN": 0.57, "PBEsol": 0.27, "RPBE": 0.45}, "at_this_coverage": {"r²SCAN": {"J_m2": 0.08, "percent_of_the_clean_work": 4.7}}, "agreement": "The methods agree on the sign. In r²SCAN, PBEsol and RPBE it raises the work of this parting, which isn't the easiest. They span 0.30 eV, or 53% of the largest."}, "with_the_guest_on_the_face_of_the_other_material": {"form": "0.9 Å beyond the outermost plane of the face of TiN, with one Co site left empty on the other face", "r²SCAN": {"site_without_the_guest": {"neighbours": "5 Si at a mean 2.30 Å and 3 Co at a mean 2.67 Å"}, "guest_to_neighbours_A": {"N": [1.76, 1.76, 1.77]}, "largest_move_of_the_host_A": 0.29, "guest_Bader_charge_e": 2.38, "guest_Hirshfeld_moment_muB": 0.51, "change_in_work_function_eV": -0.79, "segregation_energy_eV": -3.68}, "PBEsol": {"guest_Hirshfeld_moment_muB": 0.17}, "RPBE": {"guest_Hirshfeld_moment_muB": 0.25}, "change_in_work_of_separation_eV_per_guest": {"r²SCAN": -0.98, "PBEsol": -1.47, "RPBE": -0.66}, "at_this_coverage": {"r²SCAN": {"J_m2": -0.14, "percent_of_the_clean_work": -8.2}}, "agreement": "The methods agree on the sign. In r²SCAN, PBEsol and RPBE it lowers the work of separation of the interface. They span 0.81 eV, or 55% of the largest."}, "notes_on_the_results": {"doubts": ["In r²SCAN and RPBE, on the faces, the cell without the guest is magnetic, which may be an artefact."]}}, "structure": {"about": "The lowest form at the interface, relaxed in r²SCAN, in Å, from the guest outwards. The interface is normal to z.", "cell": [[8.764, 0.0, 0.0], [-4.382, 13.147, 0.0], [0.747, -0.185, 22.295]], "atoms": "Si 0.00 0.00 0.00; N -0.37 0.23 1.69; Si 2.36 0.01 -0.12; Si -2.24 0.09 -0.97; Co 1.25 1.98 -0.82; Co -0.78 -1.31 -1.96; Co 1.12 -2.20 -0.25; Si 0.08 0.86 -2.38; Si -1.17 2.35 0.04; Si -1.15 -2.63 0.11; N 2.48 0.20 1.68; N 1.05 -2.30 1.72; Ti 1.06 1.28 2.67; Ti -0.39 -1.47 2.83; N -1.81 -2.35 1.70; Si 1.38 -1.39 -2.87; N 1.03 2.98 1.59; Ti -1.88 1.12 2.78; N -1.82 2.77 1.65; N -3.30 0.25 1.71; Co -0.80 3.03 -2.26; Co -2.09 0.84 -3.16; Co -3.05 2.19 -1.16; Co 2.28 0.84 -3.14; Co -3.08 -2.29 -1.06; Ti 2.47 -1.45 2.84; Co 3.41 -1.30 -1.88; Co -4.13 0.03 0.06; Si 0.14 -3.59 -2.12; Co 0.14 4.21 0.05; N 1.05 -0.57 4.05; Co 0.09 -0.09 -4.41; Si 3.69 -2.49 0.05; Si -2.96 -1.37 -3.06; N -1.88 -0.61 4.02; N -0.39 2.05 3.97; Si 1.41 2.97 -3.07; Ti -3.33 -1.43 2.68; Ti -0.41 3.82 2.66; Co -0.13 -4.72 -0.06; N 3.90 -2.32 1.76; Ti 3.99 1.15 2.64; Ti 1.01 -4.02 2.67; Si 2.20 4.34 -0.94; Si -0.75 -2.20 -4.40; Si -2.12 4.41 -0.96; Si -4.41 0.76 -2.24; Si -0.78 2.17 -4.50; N 2.52 2.07 3.92; Si -2.22 -4.50 -0.96; Co -2.04 -3.51 -3.12; Si 2.17 -4.66 0.00; N -0.41 -3.20 4.05; Co 2.28 -3.48 -3.15; Ti -0.41 0.31 5.21; N -0.42 -4.95 1.78; Si -2.95 3.02 -3.18; Ti -1.89 -4.10 2.76; Ti 2.47 3.86 2.66; Si -5.07 2.17 -0.09; N -3.35 2.03 3.96; Si 0.03 5.14 -2.32; Ti -3.31 3.79 2.59; N 3.98 -0.58 4.00; Si -2.17 -0.02 -5.28; Si 2.23 -0.02 -5.26; N 2.49 -3.22 4.06; N -0.43 5.56 1.51; Ti 2.53 0.33 5.19; N 2.46 -4.98 1.73; N -4.85 2.96 1.49; Ti 1.04 -2.34 5.28; Co 1.36 -2.23 -5.29; Co 1.37 2.12 -5.34; Co -4.14 4.39 0.07; Ti 1.05 2.94 5.17; Ti -1.88 -2.33 5.27; Si 4.35 -3.61 -2.22; Si 3.59 -2.17 -4.41; Co -4.31 -0.07 -4.39; Co 0.09 4.30 -4.45; Co 0.10 -4.42 -4.37; Ti -1.87 2.92 5.17; N 1.04 4.71 3.93; Ti -3.34 0.25 5.25; Co -0.81 -5.76 -2.26; Ti 3.98 -4.10 2.71; N -1.89 4.65 3.94; Si -0.72 6.36 -0.09; Co -5.23 3.07 -2.19; Co -2.09 5.25 -3.16; Co -3.03 -2.23 -5.28; Co -3.03 2.12 -5.34; Co 4.53 -4.67 -0.07; Co 2.30 5.21 -3.18; N 1.06 1.22 6.40; Si 1.43 -5.72 -3.04; N -0.43 -1.45 6.47; N -3.40 5.48 1.64; Co 1.35 6.43 -1.14; Si 0.04 0.81 -6.65; Co -0.83 -1.34 -6.56; N -1.86 1.17 6.43; Ti 3.98 -2.34 5.28; N 2.54 -1.45 6.45; Co 3.54 -5.72 -2.23; Ti 1.06 6.51 2.67; Si -4.34 5.19 -2.26; Si -5.17 2.17 -4.46; Si -2.14 -4.38 -5.25; N 1.06 -5.85 4.03; Ti -0.40 -4.92 5.22; Si 2.23 -4.38 -5.25; Co -2.96 6.49 -0.99; Si -2.16 4.37 -5.30; Ti -1.94 6.39 2.70; Si 2.23 4.35 -5.30; N -1.89 -5.82 4.01; Co -0.85 3.03 -6.63; N -0.42 3.80 6.40; N -3.34 -1.47 6.52; N 5.42 -3.20 4.03; N 5.39 -4.90 1.68; Si 0.04 -3.57 -6.60; Co -4.30 4.32 -4.43; Ti -0.41 5.56 5.16; Co 3.56 -1.32 -6.58; Ti -4.80 2.94 5.12; N 3.97 1.18 6.39; Ti 2.50 -4.96 5.23; Co 4.47 -4.42 -4.39; Si 1.42 -1.36 -7.44; Ti 1.05 -0.54 7.62; N 1.04 -4.06 6.49; N -4.79 4.66 3.95; N 2.52 3.80 6.37; N -1.87 -4.07 6.46; Co -2.13 0.87 -7.52; Co 2.28 0.87 -7.54; Si -0.78 6.57 -4.46; Ti -1.85 -0.54 7.76; Ti 2.50 5.58 5.18; Si -4.36 0.82 -6.67; Ti -0.38 2.03 7.75; N 3.94 -5.84 3.98; Si -2.98 -1.38 -7.45; N -3.35 3.81 6.38; Si 1.43 2.99 -7.51; Ti -3.34 5.52 5.24; Si -5.44 6.30 0.09; Ti 2.56 2.00 7.71; Si 0.05 5.18 -6.65; Ti -0.38 -3.17 7.83; Co -2.11 -3.52 -7.46; Co 1.36 6.51 -5.32; Ti -4.77 6.47 2.82; Ti -3.36 2.06 7.58; Co 2.28 -3.50 -7.47; N -6.20 5.74 1.66; Si -3.00 2.97 -7.50; N 3.96 -4.11 6.49; Si 4.41 -3.55 -6.60; N -0.38 0.34 8.70; Co 0.10 -0.05 -8.76; Co -0.83 -5.72 -6.58; Si 5.81 -5.76 -3.14; Ti 2.51 -3.24 7.75; Ti 3.99 -0.69 7.88; Co -3.02 6.52 -5.31; Co -5.22 3.03 -6.62; Ti 5.40 -4.97 5.23; N 2.51 0.30 8.65; Ti 1.04 4.69 7.67; Si -0.76 -2.22 -8.74; N 1.02 6.41 6.40; Si -0.78 2.16 -8.83; N 1.12 -2.17 8.80; Ti -1.86 4.70 7.73; N 1.12 2.95 8.73; N -1.89 6.43 6.43; N -1.92 2.91 8.66; Co -2.12 5.22 -7.51; Co 3.55 -5.71 -6.58; N -3.31 0.42 8.81; N -1.92 -2.36 8.93; Co 2.29 5.22 -7.53; Si -5.15 6.57 -4.46; Si -4.34 5.18 -6.66; Si 1.41 -5.77 -7.44; Ti 0.96 -5.79 7.74; Co 0.13 4.32 -8.76; Ti -1.86 -5.88 7.59; Co -4.30 -0.05 -8.79; Si 3.59 -2.16 -8.84; Co 0.10 -4.45 -8.73; Si -2.21 0.04 -9.68; Si 2.25 -0.01 -9.70; N 3.96 -2.40 8.87; Ti 5.41 -3.28 7.76; Co 1.38 -2.22 -9.67; N -0.48 -4.88 8.78; Co 1.37 2.19 -9.80; Ti -4.82 4.62 7.75; N -4.78 6.44 6.40; N -0.44 5.51 8.73; N -4.76 2.91 8.74; Co -3.02 -2.29 -9.68; Co -1.26 0.57 10.33; N 2.50 -4.96 8.90; Ti 3.99 -5.91 7.72; N 2.50 5.55 8.63; Si 1.82 -1.59 10.37; Si -5.20 2.19 -9.03; Co -4.30 4.28 -8.77; Co -3.18 2.08 -10.01; Co 4.49 -4.42 -8.71; Si 2.21 -4.34 -9.59; Si -2.14 -4.40 -9.64; Co 2.78 0.56 10.44; Si -2.17 -1.56 10.50; Si -2.23 4.42 -9.67; Co -0.87 -1.38 -10.75; N -3.37 5.58 8.70; Si 1.84 3.04 10.34; Si 2.30 4.39 -9.77; Si -0.77 6.56 -8.75; Si -0.03 0.76 -10.99; Si -2.15 3.11 10.37; Si 5.81 -5.77 -7.44; Co -1.20 -3.78 10.34; Si -3.67 0.61 10.59; Co -0.91 3.08 -10.82; Co 3.06 -3.59 10.33; Si 0.07 -3.58 -10.95; N 5.49 -5.13 8.76; Co 3.57 -1.34 -11.06; Co 1.37 6.56 -9.63; Co -1.28 5.29 10.47; Co -4.59 2.97 10.73; Co -3.04 6.52 -9.68; Co 2.78 5.32 10.46; Si -0.01 5.23 -10.95; Si -5.15 6.52 -8.85; Si 2.21 -5.75 10.50; Si -3.66 5.25 10.45; Si 4.40 -3.57 -10.94; Co -0.77 -5.69 -10.90; Co 3.53 -5.65 -10.75; Si 6.26 -5.70 10.32"}, "notes_on_the_results": {"doubts": ["r²SCAN gives CoSi moments here that are probably that functional's error, and which have moved its values at such interfaces by up to about 30%. So the other methods are the better guide.", "In r²SCAN, at the interface, the final single point has forces of up to 0.41 eV/Å, so the form may lie somewhat lower.", "In r²SCAN and RPBE, at the interface, the cell without the guest is magnetic, which may be an artefact."]}, "run_times": ["relaxations with the learned potential PET-MAD, which propose the guest's sites, 3 runs (128 to 249 atoms): 85 to 601 s each on 16 vCPUs (AMD EPYC, Intel Xeon).", "r²SCAN relaxation, 3 runs (128 atoms): 76 to 137 s each on 8 vCPUs (AMD EPYC).", "r²SCAN single point, with a search for lower electronic states, in the DFT code, 10 runs (128 to 249 atoms): 32 to 436 s each on one H200.", "PBEsol stresses of the perfect crystal, for its lattice, in the DFT code (8 atoms): 11 s on 16 vCPUs (AMD EPYC).", "PBEsol single point, with a search for lower electronic states, in the DFT code, 7 runs (128 to 249 atoms): 20 to 104 s each on one H200.", "RPBE stresses of the perfect crystal, for its lattice, in the DFT code (8 atoms): 11 s on 16 vCPUs (AMD EPYC).", "RPBE single point, with a search for lower electronic states, in the DFT code, 5 runs (128 to 249 atoms): 26 to 184 s each on one H200.", "RPBE single point, with a search for lower electronic states, in the DFT code, 2 runs (128 to 249 atoms): 24 to 195 s each on one H100.", "r²SCAN relaxation, 4 runs (249 atoms): 18 to 57 s each on one H200.", "r²SCAN relaxation, 10 runs (249 atoms): 297 to 589 s each on 16 vCPUs (AMD EPYC, Intel Xeon).", "r²SCAN single point, with a search for lower electronic states, in the DFT code, 4 runs (249 atoms): 1,806 to 4,555 s each on 32 vCPUs (AMD EPYC).", "r²SCAN relaxation, 2 runs (249 to 432 atoms): 21 to 47 s each on one H100.", "r²SCAN single point, with a search for lower electronic states, in the DFT code, 3 runs (128 to 432 atoms): 41 to 196 s each on one H100."]}